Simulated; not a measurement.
{"material": "amorphous SiO₂/largely crystalline HfO₂ with an oxide layer of 75% V and 25% Be", "family": "dipole layers between amorphous silica and largely crystalline hafnia", "design": {"dopant": "Be", "codopant": "V", "share": 75}, "added_cations_1e14_per_cm2": {"Be": 1.81, "V": 5.44}, "method": "Learned potentials made this structure. NEP89 quenched the two films, and PET-MAD relaxed them, and then, with every mass set to 25 u, melted the middle of the stack at 5000 K, held it at 3200 K for 4.5 ps, cooled it to 1400 K in 9 ps and then to 100 K, and relaxed it. r²SCAN at 500 eV (PAW, Γ point, dipole correction) then relaxed it for up to 12 steps, towards 0.12 eV/Å. Atoms tagged 0 stayed where the potentials put them, and those tagged 2 moved as one body. The undoped stacks' and crystalline oxides' values were calculated beforehand in the DFT code, with the same PAW files. A threshold shift is the vacuum step of a blank, which is the same stack with a layer of HfO₂, less this stack's.", "check_against_measurements": "This method missed its check: for six elements, differences between mean shifts were 0.32 V off, where 0.25 was allowed and predicting no change gives 0.44. That supports a large change's direction, and not its size. The other quantities are unchecked. No measured shift was compared for Be. No measured shift was compared for V.", "limits": "There is no silicon channel, gate metal or fixed charge, and the layer was put at the interface by hand. The potentials have no explicit long-range electrostatics. PET-MAD's energies favour large dipoles more than r²SCAN's do, so it probably exaggerates differences between layers. The slab's free faces can set its gap. The melt's height is fixed by an assumed volume for each oxide, which the added thickness mostly repeats.", "note": "This is one small glass. Its step scatters from glass to glass by 0.6 to 1.2 V, depending on the layer, so only the mean of many is a prediction. A state's shares are as the DFT code divides it among the atoms, and another division would give other shares.", "zero_of_the_shifts": "The blank only adds HfO₂ to HfO₂, which should shift nothing, yet its vacuum step lies 0.26 ± 0.05 V from that of the stack with no layer, for an unknown cause. So the zero of these shifts is unsure by about that much, and those from the blank were mostly more negative than the measured ones.", "threshold_shift_of_all_cells_V": {"mean": 0.0, "standard_error": 0.072, "cells": 127, "mean_from_the_stack_with_no_layer": 0.265}, "r2SCAN": {"vacuum_step_hafnia_less_silica_eV": -1.313, "slab_gap_eV": 1.817, "highest_filled_state_shares": {"O": 0.93, "Si": 0.0, "Hf": 0.04, "V": 0.01, "Be": 0.01}, "lowest_empty_state_shares": {"O": 0.25, "Si": 0.0, "Hf": 0.02, "V": 0.73, "Be": 0.0}, "threshold_shift_V": 0.211, "largest_force_left_eV_per_angstrom": 0.031, "dopants": {"Be": {"effective_coordination_number": 3.85, "oxygen_bond_angstrom": 1.614, "share_of_its_oxygens_on_Si": 0.25, "share_of_its_oxygens_on_Hf": 0.75}, "V": {"effective_coordination_number": 3.9, "oxygen_bond_angstrom": 1.719, "share_of_its_oxygens_on_Si": 0.22, "share_of_its_oxygens_on_Hf": 0.61}}, "Si_O_Si_bridges": 40, "oxygens_on_one_Si": 16, "O_O_bonds": 0}, "structure_from_the_learned_potentials": {"cell_angstrom": [10.5, 10.5, 29.0], "elements": "O Si O Si O O Si Si O Si O Si O O O O Si O O O O Si Si O O O Si O O O O O Si O O O O Si O O O O Si O O Si Si Si O O O Si O O Si O O O O O O Si Si O O O O O Si Si Si Si O O O O O Hf O Hf O Hf O O O O Hf O O O Hf O O O Hf Hf O O O O O Hf O O O Hf O O O O O Hf Hf Hf Hf Hf Hf O O Hf O O O O Hf Hf O Hf O O Hf O Hf O O O O Hf Hf Hf O O O O O O O O O V O O O V V O V O O Be V V O O O O O Be O", "tags": "1100011110000011101010000110011010101000100101000000110010011111111111001212111211112212122112111112212212221221121221222122121222221111221212111111111111111111111111111", "positions_angstrom": [[4.196, 9.204, 10.264], [6.372, 3.574, 10.713], [5.775, 4.204, 5.37], [0.482, 7.724, 6.013], [7.397, 4.171, 7.38], [2.609, 3.461, 9.681], [5.316, 10.362, 10.503], [5.834, 6.666, 12.591], [4.757, 4.005, 10.951], [7.151, 4.893, 5.933], [1.87, 5.605, 8.249], [2.647, 4.184, 8.259], [4.549, 8.046, 6.271], [10.038, 4.964, 7.245], [6.846, 2.62, 9.468], [6.99, 5.006, 10.14], [6.486, 6.48, 9.641], [0.224, 9.252, 5.469], [7.688, 7.579, 9.417], [6.677, 8.81, 7.384], [4.614, 1.263, 10.22], [1.114, 0.074, 5.922], [10.056, 5.0, 5.614], [2.691, 8.866, 8.174], [0.391, 0.531, 7.29], [2.728, 5.881, 10.904], [3.678, 4.961, 11.818], [0.072, 7.45, 7.589], [1.223, 1.496, 5.14], [0.121, 6.106, 9.909], [0.006, 9.928, 11.511], [8.544, 4.627, 5.109], [2.678, 9.192, 9.727], [0.797, 4.043, 5.133], [2.759, 3.807, 12.475], [3.434, 2.932, 5.425], [6.663, 10.082, 9.644], [5.918, 7.465, 6.902], [4.088, 4.281, 7.524], [10.306, 6.548, 5.131], [7.11, 5.713, 12.958], [8.363, 1.619, 7.475], [0.286, 5.98, 8.269], [1.192, 1.804, 11.628], [2.669, 10.062, 5.975], [0.053, 6.948, 13.871], [9.507, 0.617, 8.097], [7.537, 9.067, 8.73], [5.611, 6.534, 8.195], [2.092, 7.518, 5.961], [8.942, 9.605, 8.202], [4.738, 3.371, 6.327], [6.678, 2.757, 12.107], [9.972, 1.126, 9.586], [7.131, 2.637, 7.864], [1.788, 3.089, 7.387], [0.794, 6.697, 12.458], [5.706, 2.26, 7.098], [6.842, 6.506, 5.965], [9.504, 5.758, 14.133], [5.668, 10.366, 12.109], [0.6, 0.686, 10.659], [7.916, 5.63, 14.366], [5.71, 6.992, 10.988], [4.484, 5.814, 12.917], [5.985, 7.999, 13.452], [7.338, 6.708, 15.412], [0.843, 7.441, 15.164], [10.171, 1.156, 15.115], [1.304, 6.666, 10.928], [1.808, 2.898, 5.749], [3.081, 8.616, 6.609], [6.353, 2.962, 19.783], [2.006, 9.075, 23.887], [9.574, 8.276, 13.608], [5.506, 9.072, 23.883], [8.849, 0.481, 20.222], [0.555, 8.654, 16.722], [9.579, 5.612, 20.045], [3.757, 2.675, 23.449], [0.39, 2.718, 19.02], [3.479, 9.312, 19.134], [6.749, 8.523, 17.969], [1.849, 4.951, 17.399], [3.759, 4.145, 22.058], [7.258, 4.143, 22.067], [6.71, 7.307, 19.701], [2.015, 6.632, 23.831], [8.576, 8.226, 19.86], [0.256, 4.148, 22.07], [7.255, 2.67, 23.453], [5.022, 8.227, 20.152], [5.688, 0.303, 20.2], [9.005, 6.631, 23.838], [3.597, 6.36, 19.706], [2.568, 2.79, 14.341], [1.711, 8.162, 10.474], [9.342, 4.268, 17.251], [1.904, 5.283, 20.136], [2.01, 3.823, 23.879], [7.26, 1.418, 21.867], [8.386, 9.65, 18.366], [3.764, 6.673, 21.873], [0.248, 1.422, 21.872], [0.206, 6.981, 18.067], [5.509, 5.262, 22.355], [0.254, 9.393, 22.073], [7.259, 6.671, 21.876], [2.953, 0.927, 15.437], [3.755, 9.393, 22.066], [9.004, 3.822, 23.887], [0.051, 7.528, 19.923], [0.334, 0.954, 19.764], [3.757, 7.924, 23.46], [3.104, 2.226, 11.088], [0.256, 7.926, 23.466], [9.006, 5.263, 22.363], [2.146, 7.945, 19.95], [5.507, 1.379, 23.819], [7.256, 7.923, 23.463], [3.755, 1.418, 21.867], [3.531, 6.64, 15.767], [7.258, 9.39, 22.068], [5.508, 6.629, 23.832], [5.915, 1.388, 13.454], [0.254, 2.675, 23.457], [0.372, 10.444, 15.855], [5.507, 0.007, 22.35], [0.258, 6.674, 21.881], [9.004, 9.074, 23.891], [2.005, 0.01, 22.356], [5.504, 3.821, 23.88], [6.838, 8.587, 15.725], [6.752, 3.378, 17.312], [1.76, 4.773, 14.671], [7.918, 9.441, 11.959], [2.004, 1.383, 23.824], [9.004, 0.01, 22.356], [0.387, 4.708, 18.743], [2.009, 5.264, 22.357], [2.086, 0.119, 20.168], [9.002, 1.38, 23.83], [4.418, 4.698, 18.269], [6.951, 5.782, 18.322], [8.731, 9.058, 16.492], [6.913, 10.111, 14.288], [7.382, 0.929, 18.32], [2.02, 0.184, 9.967], [5.502, 1.327, 15.497], [6.942, 1.364, 19.924], [8.938, 1.804, 16.039], [9.379, 0.661, 13.734], [4.05, 7.456, 18.136], [9.321, 9.724, 12.751], [2.778, 5.136, 15.95], [2.445, 8.957, 17.243], [4.294, 0.341, 16.238], [10.476, 9.674, 18.632], [7.752, 4.093, 14.933], [6.586, 9.328, 12.936], [5.99, 4.42, 18.629], [8.232, 3.36, 16.442], [0.692, 2.296, 14.682], [5.512, 5.563, 20.263], [4.155, 0.419, 17.937], [4.013, 1.774, 13.067], [4.805, 9.093, 15.996], [3.671, 7.934, 16.674], [3.744, 3.688, 15.68]]}, "structure_after_r2SCAN": {"cell_angstrom": [10.5, 10.5, 29.0], "elements": "O Si O Si O O Si Si O Si O Si O O O O Si O O O O Si Si O O O Si O O O O O Si O O O O Si O O O O Si O O Si Si Si O O O Si O O Si O O O O O O Si Si O O O O O Si Si Si Si O O O O O Hf O Hf O Hf O O O O Hf O O O Hf O O O Hf Hf O O O O O Hf O O O Hf O O O O O Hf Hf Hf Hf Hf Hf O O Hf O O O O Hf Hf O Hf O O Hf O Hf O O O O Hf Hf Hf O O O O O O O O O V O O O V V O V O O Be V V O O O O O Be O", "tags": "1100011110000011101010000110011010101000100101000000110010011111111111001212111211112212122112111112212212221221121221222122121222221111221212111111111111111111111111111", "positions_angstrom": [[4.171, 9.273, 10.26], [6.374, 3.652, 10.673], [5.775, 4.204, 5.37], [0.482, 7.724, 6.013], [7.397, 4.171, 7.38], [2.586, 3.504, 9.688], [5.292, 10.442, 10.426], [5.76, 6.802, 12.515], [4.759, 4.087, 10.876], [7.151, 4.893, 5.933], [1.87, 5.605, 8.249], [2.647, 4.184, 8.259], [4.549, 8.046, 6.271], [10.038, 4.964, 7.245], [6.853, 2.658, 9.464], [7.014, 5.066, 10.126], [6.48, 6.516, 9.625], [0.224, 9.252, 5.469], [7.698, 7.595, 9.421], [6.677, 8.81, 7.384], [4.583, 1.33, 10.104], [1.114, 0.074, 5.922], [10.056, 5.0, 5.614], [2.691, 8.866, 8.174], [0.391, 0.531, 7.29], [2.725, 5.984, 10.846], [3.674, 5.037, 11.728], [0.072, 7.45, 7.589], [1.223, 1.496, 5.14], [0.106, 6.126, 9.899], [-0.053, 9.975, 11.464], [8.544, 4.627, 5.109], [2.661, 9.238, 9.71], [0.797, 4.043, 5.133], [2.72, 3.909, 12.37], [3.434, 2.932, 5.425], [6.644, 10.113, 9.594], [5.918, 7.465, 6.902], [4.088, 4.281, 7.524], [10.306, 6.548, 5.131], [7.103, 5.939, 12.836], [8.363, 1.619, 7.475], [0.286, 5.98, 8.269], [1.186, 1.827, 11.629], [2.669, 10.062, 5.975], [0.03, 7.086, 13.811], [9.507, 0.617, 8.097], [7.537, 9.067, 8.73], [5.611, 6.534, 8.195], [2.092, 7.518, 5.961], [8.942, 9.605, 8.202], [4.738, 3.371, 6.327], [6.679, 2.878, 12.079], [9.964, 1.176, 9.567], [7.131, 2.637, 7.864], [1.788, 3.089, 7.387], [0.767, 6.81, 12.411], [5.706, 2.26, 7.098], [6.842, 6.506, 5.965], [9.463, 5.916, 14.075], [5.65, 10.513, 12.022], [0.585, 0.731, 10.642], [7.87, 5.823, 14.254], [5.638, 7.062, 10.907], [4.469, 5.871, 12.856], [5.837, 8.152, 13.363], [7.291, 6.894, 15.304], [0.822, 7.599, 15.094], [10.026, 1.399, 14.88], [1.283, 6.733, 10.891], [1.808, 2.898, 5.749], [3.081, 8.616, 6.609], [6.207, 3.336, 19.572], [1.82, 9.433, 23.655], [9.568, 8.446, 13.581], [5.32, 9.431, 23.651], [8.667, 0.837, 19.988], [0.418, 8.93, 16.532], [9.394, 5.948, 19.828], [3.571, 3.034, 23.217], [0.221, 3.058, 18.8], [3.306, 9.63, 18.968], [6.584, 8.868, 17.763], [1.712, 5.3, 17.207], [3.573, 4.503, 21.826], [7.072, 4.502, 21.835], [6.525, 7.642, 19.49], [1.829, 6.99, 23.599], [8.398, 8.574, 19.647], [0.07, 4.506, 21.838], [7.07, 3.029, 23.221], [4.862, 8.588, 19.952], [5.524, 0.672, 19.971], [8.82, 6.989, 23.606], [3.406, 6.657, 19.478], [2.456, 2.998, 14.231], [1.664, 8.232, 10.44], [9.174, 4.517, 17.034], [1.705, 5.605, 19.917], [1.824, 4.182, 23.647], [7.074, 1.777, 21.635], [8.223, 9.995, 18.16], [3.578, 7.032, 21.641], [0.062, 1.78, 21.64], [0.031, 7.277, 17.875], [5.323, 5.621, 22.123], [0.068, 9.752, 21.841], [7.073, 7.03, 21.644], [2.82, 1.183, 15.308], [3.569, 9.751, 21.834], [8.818, 4.181, 23.655], [-0.138, 7.869, 19.717], [0.164, 1.303, 19.539], [3.572, 8.283, 23.228], [3.092, 2.244, 11.059], [0.07, 8.285, 23.234], [8.82, 5.622, 22.131], [1.966, 8.26, 19.728], [5.321, 1.738, 23.587], [7.07, 8.282, 23.231], [3.569, 1.777, 21.635], [3.462, 6.9, 15.592], [7.072, 9.749, 21.836], [5.322, 6.987, 23.6], [5.887, 1.527, 13.381], [0.069, 3.034, 23.225], [0.239, 10.644, 15.541], [5.321, 0.365, 22.118], [0.072, 7.032, 21.649], [8.818, 9.433, 23.659], [1.819, 0.369, 22.124], [5.318, 4.18, 23.648], [6.723, 8.76, 15.606], [6.578, 3.691, 17.111], [1.67, 5.011, 14.49], [7.848, 9.43, 11.894], [1.818, 1.742, 23.592], [8.818, 0.369, 22.124], [0.205, 5.056, 18.521], [1.823, 5.622, 22.125], [1.905, 0.46, 19.943], [8.816, 1.739, 23.598], [4.235, 5.005, 18.063], [6.776, 6.12, 18.112], [8.61, 9.293, 16.332], [6.863, 10.256, 14.186], [7.232, 1.294, 18.093], [2.001, 0.233, 9.94], [5.422, 1.534, 15.396], [6.783, 1.725, 19.698], [8.814, 2.002, 15.862], [9.23, 0.889, 13.503], [3.909, 7.759, 17.949], [9.228, 9.841, 12.674], [2.676, 5.41, 15.777], [2.305, 9.264, 17.054], [4.169, 0.578, 16.096], [10.309, 10.007, 18.407], [7.638, 4.27, 14.757], [6.503, 9.455, 12.857], [5.819, 4.747, 18.405], [8.078, 3.559, 16.276], [0.548, 2.561, 14.514], [5.329, 5.91, 20.04], [4.034, 0.705, 17.781], [3.987, 1.912, 12.991], [4.658, 9.35, 15.811], [3.532, 8.221, 16.487], [3.615, 3.935, 15.557]]}, "run_times": ["melt and quench of 2 cells with the learned potential PET-MAD, 64 runs (169 atoms): 3,076 to 5,686 s each on 4 vCPUs (AMD EPYC, Intel Xeon).", "r²SCAN relaxation, 127 runs (169 atoms): 107 to 1,197 s each on 16 vCPUs (AMD EPYC, Intel Xeon).", "HSE06 single point, 4 runs (169 atoms): 589 to 665 s each on 16 vCPUs (AMD EPYC)."]}